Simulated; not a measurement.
{"property": "binding of a point defect to a dislocation", "host": "AlN", "host_structure": "wurtzite", "dislocation": "threading screw (c-type) dislocation", "burgers_vector": "[0001], 4.98 Å long", "line": "[0001]", "form": "a bonding from a further search", "defect": "O in place of N", "series": ["Substitutes for N, and its vacancy, at the threading screw (c-type) dislocation in AlN, by defect", "O in place of N at the dislocations of AlN, by dislocation"], "definition": "The defect's energy in the perfect crystal less that at its best place found at the core, each over the same cell without it, so that a positive value means attraction. The defect is defined by the atoms added and removed, and may take any shape. The main value has the Fermi level at the middle of each method's own gap, and on each side the charge that HSE06 makes stable there, among those found. The cores' own bands keep their filling.", "cell": "A periodic cell of 672 atoms, 10.0 Å long along the line, has two straight dislocations of opposite sign. Each lies 19 Å from the nearest other, and the cell was strained to cancel its mean stress, except along the line. One dislocation takes the defect.", "method": "Plane-wave PAW DFT in our DFT code, at 0 K, with no vibrations or spin–orbit coupling. Every run has a cutoff of 330 eV (the middle of its fade, and below the program's default for many elements) and Gaussian smearing of 0.01 eV. r²SCAN relaxed the structures, at its own lattice. The values in HSE06 and a dielectric-dependent r²SCAN hybrid (23.6% exact exchange, which is 1/ε∞ in r²SCAN) are single points on those. Each supercell's energy follows our DFT code's search for lower electronic states, magnetic ones included. The reference is a perfect supercell of 672 atoms with the same length along the line. Forces are under 0.02 eV/Å, at the k-point (¼, ¼, ¼). Charged cells have Kumagai and Oba's correction, with r²SCAN's static permittivity (a mean of 8.2), and the two cells are aligned by the potential at the atoms farthest from the cores. A charge counts only where our own test finds its carriers bound to the defect, and not spread through the cell or along a core. A carrier that only a hybrid's own relaxation would trap is missed.", "search": "At the core the learned potential PET-MAD made 62 relaxations, from unlike sites and from random leaps. At each charge of the main search another learned potential relaxed 42 starts. DFT relaxed 29 structures: the lowest of those and some sites picked for their strain or bonding, and at other charges its own lowest and some with a bond opened. The perfect crystal was searched likewise, with 11 in DFT.", "known_errors": "This kind of calculation missed its small check against measurements. In Si, r²SCAN binds neutral O 44% and neutral B 90% more strongly than measured, and neutral Au 53% more weakly, though measurements average over sites. A weaker check of sites, mostly against images of nitride alloys, passed with 9 of 10: in eight cases in GaN, AlN and diamond (four from one experiment) r²SCAN puts the solute on the observed side of the core, as its size alone would, and in GaN it picks the dislocation that gathers more Al, but not the one that gathers more Mg. Binding energies in other hosts, and the charge levels, are unchecked. In 15 repeats, a cell with 1.8 times the atoms changed r²SCAN's binding by 0.025 eV (3%) on average, and by up to 0.08 eV (20%) for a charged dopant in GaAs. In 5, a longer line changed it by 0.016 eV (1%) on average. In 29 random cases, two searches from different seeds, one twice as wide and neither with exchanges of atoms, gave main values within 0.05 eV in 25. For a vacancy and an interstitial in SiC they differed by 0.6 and 0.7 eV (19 and 66%). In 6 cases the energy at some charge differed by over 0.1 eV, so the other charges and the levels are less sure. On 67 bindings in 14 semiconductors, r²SCAN in VASP differed by 0.024 eV (2%) on average, and at most by 0.18 eV (43%), for Cu in InP. That leaves out five in which VASP ended in another spin state, and those in which it gave no value. In 58 tests of r²SCAN, PBEsol and RPBE on small cells, these settings gave forces within 0.5% of those at 600 eV with the default cores.", "charge": {"at_the_core": 1, "in_the_perfect_crystal": 1}, "binding_energy_eV": {"r²SCAN": 1.6, "HSE06": 1.61, "dielectric-dependent r²SCAN hybrid": 1.7}, "agreement": "All find attraction. They span 0.10 eV, or 6% of their mean size.", "by_charge": {"+2": {"r²SCAN at the core": "3 Al at 1.77–1.85 Å, 1.0 μB, but not stable while the clean core is neutral, so the core itself may hold these carriers", "r²SCAN in the perfect crystal": "not calculated"}, "+1": {"r²SCAN at the core": "3 Al at 1.73–1.81 Å, 0.0 μB", "r²SCAN in the perfect crystal": "4 Al at 1.95–1.97 Å, 0.0 μB", "binding_eV": {"r²SCAN": 1.6, "HSE06": 1.61}}, "0": {"r²SCAN at the core": "3 Al at 1.72–1.80 Å, 1.0 μB", "r²SCAN in the perfect crystal": "4 Al at 1.85–2.03 Å, 1.0 μB", "binding_eV": {"r²SCAN": 3.55}}, "−1": {"r²SCAN at the core": "3 Al at 1.78–1.86 Å, 0.0 μB", "r²SCAN in the perfect crystal": "3 Al at 1.75–1.83 Å, 0.0 μB", "binding_eV": {"r²SCAN": 5.16, "HSE06": 5.18}}, "−2": {"r²SCAN at the core": "3 Al at 1.81–1.84 Å, 1.0 μB, but not stable while the clean core is neutral, so the core itself may hold these carriers", "r²SCAN in the perfect crystal": "not calculated"}, "−3": {"r²SCAN at the core": "3 Al at 1.80–1.84 Å, 0.0 μB, but not stable while the clean core is neutral, so the core itself may hold these carriers", "r²SCAN in the perfect crystal": "leaves electrons in a band"}}, "charge_levels": {"about": "Transitions between the charges that count, in eV above the perfect crystal's valence edge, so with no shallow, hydrogen-like ones. HSE06 has only the charges that r²SCAN makes stable, or nearly so, in or near its gap, at the core or in the crystal. The core's are given only within the window in which the clean core stays neutral, as judged by the clean array's bands and by opening or forming a bond to trap two carriers, with like trials of one. Here it's narrowed by a deeper trap, which separate runs found by relaxing a guest's charged form without the guest.", "r²SCAN": {"crystal's_gap": 4.91, "in_the_perfect_crystal": {"+1/−1": 4.61}, "window": [1.14, 3.24], "at_the_core": {"+1/0": 2.76, "0/−1": 2.88}, "binding_eV_with_the_Fermi_level_at_the_window's_ends": [1.6, 2.43]}, "HSE06": {"crystal's_gap": 5.59, "in_the_perfect_crystal": {"+1/−1": 5.13}, "window": [1.78, 3.77], "at_the_core": {"+1/−1": 3.35}, "binding_eV_with_the_Fermi_level_at_the_window's_ends": [1.61, 2.46]}}, "by_place": {"about": "r²SCAN's binding at each unlike place that it relaxed, with the charge +1 there and in the perfect crystal.", "columns": ["x from the core's middle (Å)", "y", "the clean site's volume (% over the crystal's)", "nearest atoms", "binding (eV)"], "rows": [[-0.5, -0.7, 4.0, "3 Al at 1.73–1.81 Å", 1.6], [-1.8, -2.0, 24.5, "3 Al at 1.79–1.91 Å", 1.33], [3.2, -1.3, -1.0, "3 Al at 1.75–1.79 Å", 1.06], [0.1, -1.6, 2.0, "3 Al at 1.77–1.83 Å", 0.82], [-1.9, -2.1, -9.0, "4 Al at 1.83–1.99 Å", 0.8], [9.3, 9.9, 0.2, "4 Al at 1.95–1.97 Å", 0.04, "between the dislocations"]]}, "structures_in_r²SCAN": {"about": "Of the main states. Atoms are given in Å from the guest, with z along the line, and at the core y normal to {1-100}. The crystal's nearest neighbours are 1.89 Å apart. A Löwdin charge depends on its basis, and suits only a comparison of the two places.", "clean_core": {"period_ang": 9.96, "in_9.96_ang_of_line": {"rings_of_3_4_5_or_7_atoms": {"4": 4}, "atoms_without_their_four_usual_neighbours": {"Al bonded to 3 N": 4, "N bonded to 3 Al": 4}}, "shortest_and_longest_bonds_ang": {"Al–N": [1.75, 2.12]}, "least_and_greatest_bond_angle_deg": [82, 162]}, "at_the_core": {"ang_from_the_core's_middle": 0.9, "clean_site's_Voronoi_volume_percent_over_the_crystal's": 4.0, "clean_site's_neighbours": {"Al": 3}, "electron's_potential_energy_at_the_clean_site_over_the_far_atoms'_eV": 0.22, "nearest_atoms": "3 Al at 1.73–1.81 Å", "ang_off_its_site": 0.66, "host_atoms_that_moved_over_0.3_bonds": 1, "Lowdin_charge_e": -0.82, "moment_added_to_the_cell_muB": 0.0, "charge_correction_eV": 0.06, "atoms": ["O 0.00 0.00 0.00", "Al 0.34 -0.83 -1.48", "Al 0.36 1.70 -0.23", "Al -1.12 -1.05 0.96", "N 0.45 1.98 1.59", "N 2.11 -1.22 -0.89", "N -2.69 -0.25 0.05", "N -1.35 -1.44 -1.91", "N -1.13 2.53 -0.81", "Al -2.68 1.58 0.15", "N -0.80 -1.09 2.83", "N -1.02 -2.91 0.72", "Al -2.71 -0.26 -1.80", "N 0.65 -0.74 -3.26"]}, "in_the_perfect_crystal": {"nearest_atoms": "4 Al at 1.95–1.97 Å", "ang_off_its_site": 0.0, "host_atoms_that_moved_over_0.3_bonds": 0, "Lowdin_charge_e": -0.77, "moment_added_to_the_cell_muB": 0.0, "charge_correction_eV": 0.06, "atoms": ["O 0.00 0.00 0.00", "Al -1.61 0.93 0.62", "Al 1.61 0.93 0.62", "Al 0.00 -1.86 0.62", "Al 0.00 0.00 -1.97", "N 1.55 0.89 -2.46", "N 0.00 -1.79 -2.46", "N -1.55 0.89 -2.46", "N 0.00 -1.78 2.49", "N 1.54 0.89 2.49", "N -1.54 0.89 2.49", "N 1.54 2.68 0.01", "N -1.54 2.68 0.01", "N -3.09 -0.01 0.01", "N -1.55 -2.67 0.01", "N 1.55 -2.67 0.01", "N 3.09 -0.01 0.01", "Al 0.00 0.00 3.12"]}}, "run_times": ["r²SCAN relaxation of the host alone in the dipole's cell, with a search for lower electronic states, in our DFT code (672 atoms): 553 s on 16 vCPUs (AMD EPYC).", "a search of a defect's sites and shapes, with the learned potential PET-MAD, 2 runs (672 atoms): 151 to 515 s each on 16 vCPUs (AMD EPYC).", "r²SCAN relaxation of the defect in the dipole's cell, with a search for lower electronic states, in our DFT code, 29 runs (672 atoms): 22 to 98 s each on one H100.", "relaxations with a learned potential, and not DFT, 10 runs (672 atoms): 6 to 20 s each on one shared H100.", "r²SCAN relaxation of the host after the guest has left, in the dipole's cell, with a search for lower electronic states, in our DFT code, 10 runs (672 atoms): 24 to 35 s each on one H100.", "HSE06 single point of the defect in the dipole's cell, with a search for lower electronic states, in our DFT code, 5 runs (672 atoms): 42 to 44 s each on one H100.", "HSE06 single point of the host alone in the dipole's cell, with a search for lower electronic states, in our DFT code (672 atoms): 37 s on one H200.", "r²SCAN relaxation of carriers that the clean core traps, in the dipole's cell, with a search for lower electronic states, in our DFT code, 11 runs (672 atoms): 645 to 8,561 s each on 16 vCPUs (AMD EPYC, Intel Xeon).", "r²SCAN relaxation of the host after the guest has left, in the dipole's cell, with a search for lower electronic states, in our DFT code, 3 runs (672 atoms): 529 to 1,340 s each on 16 vCPUs (AMD EPYC, Intel Xeon).", "HSE06 single point of carriers that the clean core traps, in the dipole's cell, with a search for lower electronic states, in our DFT code, 4 runs (672 atoms): 1,423 to 1,816 s each on 32 vCPUs (AMD EPYC 9755, Intel Xeon).", "dielectric-dependent r²SCAN hybrid single point of the defect in the dipole's cell, with a search for lower electronic states, in our DFT code (672 atoms): 52 s on one H100.", "dielectric-dependent r²SCAN hybrid single point of the host alone in the dipole's cell, with a search for lower electronic states, in our DFT code (672 atoms): 53 s on one H200.", "r²SCAN relaxation of the host alone in the perfect supercell, with a search for lower electronic states, in our DFT code (672 atoms): 371 s on 16 vCPUs (AMD EPYC).", "r²SCAN relaxation of the defect in the perfect supercell, with a search for lower electronic states, in our DFT code, 9 runs (672 atoms): 415 to 1,510 s each on 16 vCPUs (AMD EPYC).", "r²SCAN relaxation of the defect in the perfect supercell, with a search for lower electronic states, in our DFT code, 2 runs (672 atoms): 47 to 63 s each on one H100.", "HSE06 single point of the defect in the perfect supercell, with a search for lower electronic states, in our DFT code, 2 runs (672 atoms): 37 to 52 s each on one H200.", "HSE06 single point of the host alone in the perfect supercell, with a search for lower electronic states, in our DFT code (672 atoms): 45 s on one H200.", "dielectric-dependent r²SCAN hybrid single point of the defect in the perfect supercell, with a search for lower electronic states, in our DFT code (672 atoms): 54 s on one H100.", "dielectric-dependent r²SCAN hybrid single point of the host alone in the perfect supercell, with a search for lower electronic states, in our DFT code (672 atoms): 54 s on one H200."]}